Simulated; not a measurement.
{"formula": "BaCa3Se4", "space_group": "P4/mmm", "property": "lattice thermal conductivity", "of": {"temperature_K": 600}, "method": {"name": "the phonons' Boltzmann equation with three-phonon, four-phonon and isotope scattering, and wave-like tunnelling between branches, on forces from r²SCAN+rVV10", "program": "The DFT code, phono3py 4.13 and FourPhonon 1.3, with our own scripts for the force constants", "known_error": "In our tests near 300 K, some in PBEsol, crystals that were too anharmonic for this method or had imaginary modes came out at 0.3 to 4 times the measured value."}, "notes": ["Ba and Ca are ordered here on sites with like surroundings, over which a real sample may mix them at random. The conductivity is the ordered model's. Scattering by disorder is left out, so the disordered alloy's may be several times lower, above all where it mixes unlike masses.", "An element's sites are numbered in the order in which the structure lists them.", "Wavevectors q are in the reciprocal axes of the conventional cell.", "The remaining notes are on the crystal's structure and ground state.", "The gap in r²SCAN+rVV10 is typically 20 to 30% too narrow, by our tests."], "caution": "Some of these results are doubtful; see the notes after them.", "structure": {"cell": {"a": 4.35, "c": 12.171}, "sites": [["Ba", "1a", 0, 0, 0], ["Ca", "1b", 0, 0, 0.5], ["Ca", "2h", 0.5, 0.5, 0.2586], ["Se", "1c", 0.5, 0.5, 0], ["Se", "1d", 0.5, 0.5, 0.5], ["Se", "2g", 0, 0, 0.2624]], "relaxed_in": "r²SCAN+rVV10", "starting_structure": "a calculated one from the Open Quantum Materials Database"}, "values": {"conductivity_W_per_m_K": null}, "ground_state": {"method": "r²SCAN+rVV10", "program": "dft", "energy_above_hull_meV_per_atom": 78, "magnetic_order": "none"}, "notes_on_the_results": {"notes": ["The conductivity isn't settled, since at 600 K the calculated widths of its phonons are on average 10.3% of their frequencies, and we trust this perturbation theory only up to 8%. Without four-phonon scattering, whose calculated rates are unsure once they are so high, the mean width would be 5.0%. The fitted force constants give no imaginary phonon.", "The solution itself came to 1.90 W/(m K), as a mean over directions. That and the figures below may be far off, and count as no values. In our tests, crystals that were too anharmonic mostly came out at 0.4 to 0.9 times their measured conductivities, but CuI at 4 times. The force constants were fitted to the forces in 90 randomly displaced supercells, with Born charges found by perturbation theory with r²SCAN.", "By direction, the solution came to 2.20 W/(m K) in the plane of a and b, and 1.31 along c.", "The heat capacity is 1.43 MJ/(m³ K). In displacements as large as classical thermal motion's, the cubic forces are 25% of the harmonic ones. The strongest bonds set that figure, which says little of a loosely held atom. Over all the modes, most of which carry little heat, the phonons' widths are on average 10.3% of their frequencies, and would be 5.0% without four-phonon scattering. Four-phonon collisions make 21% of the scattering of those that carry the heat.", "Half of the heat is carried by phonons below 45 cm⁻¹, and nine tenths below 105, in a spectrum that reaches 270. Half is carried by free paths of over 12 nm, in modes that hold 1.3% of the heat capacity. Half is carried by phonons that are faster than 2.3 km/s, and half by those that live longer than 4.7 ps. These medians follow whichever modes still carry the heat, so more scattering can raise them.", "By frequency, in steps of 20 cm⁻¹ from zero, the shares of the heat are 23, 22, 13, 12, 16, 8 and 1%, with 4% above 140. By branch, counted from the lowest at each wavevector, the first 6 carry 33, 14, 17, 8, 4 and 3%, and the other 18 together 21%.", "These are the 8 modes with the largest shares of the heat on this mesh of 1,445 wavevectors, each with its number of equivalent wavevectors, its frequency, speed and lifetime, and their joint share: branch 1 at q = (1/17, 0, 0), ×4, 11 cm⁻¹, 2.3 km/s, 280 ps, 7.6%; branch 1 at q = (1/17, 1/17, 1/5), ×8, 19 cm⁻¹, 2.2 km/s, 74 ps, 3.1%; branch 1 at q = (1/17, 1/17, 0), ×4, 14 cm⁻¹, 2.2 km/s, 150 ps, 3.0%; branch 1 at q = (0, 0, 1/5), ×2, 13 cm⁻¹, 2.3 km/s, 180 ps, 3.0%; branch 2 at q = (0, 0, 1/5), ×2, 13 cm⁻¹, 2.3 km/s, 180 ps, 3.0%; branch 2 at q = (1/17, 1/17, 0), ×4, 15 cm⁻¹, 2.2 km/s, 100 ps, 2.3%; branch 3 at q = (1/17, 0, 0), ×4, 20 cm⁻¹, 4.5 km/s, 22 ps, 2.2%; branch 1 at q = (2/17, 1/17, 0), ×8, 23 cm⁻¹, 2.2 km/s, 52 ps, 1.8%. The modes nearest Γ also stand for the longer waves that the mesh misses, so their shares, and those of the lowest frequencies, depend on the mesh. The four-phonon rates are sampled at random, so the lifetime and share of a mode that is scattered mostly that way can be far off.", "It would be 37% higher without four-phonon scattering, 1% higher with one isotope of each element, and 1% higher by relaxation times. Tunnelling between modes gives 11% of it, or 0.22 W/(m K), which is left out of the shares of the heat above. Our own correction for the longest sound waves, which phono3py's mesh samples poorly, gives 10% of the conductivity. In grains of 100 nm, whose walls scatter every phonon, it is 1.41 W/(m K), or 74% as much. That includes 0.22 W/(m K) of tunnelling, which was calculated again with the walls' scattering added to the modes' widths. Of the heat in those grains, tunnelling aside, half is carried below 69 cm⁻¹ and nine tenths below 112, and the lowest three branches carry 50%. With tunnelling, the conductivity within such a grain is 1.67 W/(m K) along a, 1.67 along b and 0.88 along c. Tunnelling isn't calculated again for the mean values without four-phonon scattering and with one isotope of each element, but is held at 0.22 W/(m K).", "By the fitted force constants, the lowest optical mode at Γ is 48 cm⁻¹, moving the atoms mostly perpendicular to c, with 49% of its kinetic energy on Se (19% on Se1 and 19% on Se2), 39% on Ba and 11% on Ca; and the lowest mode of the waves that double the cell, at Z, is 29 cm⁻¹, moving the atoms mostly perpendicular to c, with 51% of its kinetic energy on Ba and 41% on Se (28% on Se1 and 13% on Se3). Under 40 cm⁻¹ the fit can be off by tens of cm⁻¹, and can hide a weak instability. A mode can be low because its atoms are heavy, so these shares needn't show which atom is held most loosely.", "At 600 K its phonons are strongly damped. Heat then also shifts their frequencies, which is left out, and can change the value by a third or more.", "A separate calculation of its harmonic spectrum, by frozen waves, found no imaginary mode at its own wavevectors."]}, "run_times": {"this_property": ["Drawing of randomly displaced supercells: 1 s on 4 vCPUs (AMD EPYC).", "r²SCAN+rVV10 single point, 94 runs: from 5 s (24 atoms, 12 k-points) to 37 s (40 atoms, 18 k-points) on 16 vCPUs, summing to 23 min.", "r²SCAN DFPT permittivity and Born charges with their ground state (8 atoms, 72 k-points, further k-points of its own for the field's response): 15 s on 16 vCPUs (Intel Xeon).", "phono3py and FourPhonon, phonon Boltzmann transport with three-phonon scattering and randomly sampled four-phonon processes, after a fit of force constants to given forces (8 atoms, 1,445 three-phonon q-points): 3.3 min on 16 vCPUs (AMD EPYC).", "Together these used 7.1 vCPU-hours."]}}